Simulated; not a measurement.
{"formula": "NaLa5S8", "space_group": "I-4", "property": "relaxed structure and formation energy", "method": {"name": "r²SCAN", "program": "dft", "known_error": "On compounds other than oxides and halides in our tests, it missed measured formation enthalpies by 0.06 eV per atom and volumes by 1.6% on average. Its competing phases and elements may have used any of our builds. Put on one zero, their energies agreed within 0.13 meV per atom in nine of ten, but about one magnetic run in fifty ended in another state."}, "notes": ["A learned potential took the relaxation's first steps, and DFT finished it. No distortion of lower symmetry was looked for, except any that an order of spins or orbitals brings, so the crystal may be unstable against one.", "The hull is built from a list of measured and predicted phases of these elements, in the same method. Most of those were relaxed by a learned potential and then loosely by DFT, which in a few left the potential's cell as it was.", "A label such as La1 counts that element's sites, in the structure's order.", "The formation energy is relative to bcc Na, double hcp La and orthorhombic S₈.", "Our list of phases has no other structure of this formula, so none was compared.", "The gap in r²SCAN is typically 20 to 30% too narrow, by our tests."], "structure": {"cell": {"a": 8.756, "c": 8.751}, "sites": [["Na", "2a", 0, 0, 0], ["La", "2c", 0, 0.5, 0.25], ["La", "8g", 0.1315, 0.2521, 0.6295], ["S", "8g", 0.0728, 0.3255, 0.9507], ["S", "8g", 0.0749, 0.1812, 0.3117]], "relaxed_in": "r²SCAN", "before_relaxation": {"source": "a calculated one from the Open Quantum Materials Database", "space_group": "I-4", "cell": {"a": 8.725, "c": 8.725}, "sites": [["Na", "2a", 0, 0, 0], ["La", "2c", 0, 0.5, 0.25], ["La", "8g", 0.1311, 0.2521, 0.6294], ["S", "8g", 0.0738, 0.3268, 0.951], ["S", "8g", 0.0756, 0.1807, 0.3112]]}}, "values": {"formation_energy_eV_per_atom": -2.414, "energy_above_hull_meV_per_atom": 0, "cohesive_energy_eV_per_atom": 5.58, "band_gap_eV": 2.33, "gap_is_direct": true, "least_direct_gap_eV": 2.33, "density_g_per_cm3": 4.82, "volume_Å3_per_atom": 23.96, "magnetic_order": "none", "dimensions_of_bonding": 3, "is_polar": false, "nearest_neighbours_Å": {"La–S": 2.89, "Na–S": 2.95}, "neighbours": {"Na": "8 S (4 at 2.95 and 4 at 3.22 Å)", "La1": "8 S (4 at 2.92 and 4 at 3.10 Å)", "La2": "8 S at 2.89 to 3.19 Å", "S1": "5 La at 2.92 to 3.17 Å and 1 Na at 2.95 Å", "S2": "5 La at 2.89 to 3.19 Å and 1 Na at 3.22 Å"}, "lowest_mixture_of_other_formulas": [{"formula": "La2S3", "space_group": "Pnma", "share_of_atoms": 0.714, "formation_energy_eV_per_atom": -2.517, "structure_is_from": "the Materials Project"}, {"formula": "NaLaS2", "space_group": "R-3m", "share_of_atoms": 0.286, "formation_energy_eV_per_atom": -2.131, "structure_is_from": "the Materials Project"}], "energy_above_that_mixture_meV_per_atom": -8}, "notes_on_the_results": {"notes": ["Through its 8 S, Na shares faces with 8 La, edges with 4 La, and corners with 8 La. Through its 8 S, La1 shares faces with 8 La, edges with 4 Na, and corners with 8 La. Through its 8 S, La2 shares faces with 2 Na and 6 La, edges with 4 La, and corners with 2 Na and 6 La.", "The relaxed crystal is itself among the listed phases, one built by analogy.", "No moments survive from a start with parallel spins.", "The band gap is direct, at Γ."]}, "run_times": {"relaxation_and_ground_state": ["The learned potential PET-MAD, first guess at the structure, which DFT may not use (14 atoms): 10 s on 4 vCPUs (Intel Xeon).", "r²SCAN single point, 2 runs (14 atoms): 23 s (3×3×3 k-mesh, spin-polarised) and 34 s (108 k-points) on 4 vCPUs (Intel Xeon).", "r²SCAN relaxation (14 atoms, 3×3×3 k-mesh, 5 steps): 18 s on 4 vCPUs (Intel Xeon).", "r²SCAN single point with band energies, 2 runs (14 atoms, 3×3×3 k-mesh): 17 s (bands at 6 k-points) and 29 s (bands at 44 k-points) on 4 vCPUs (Intel Xeon).", "Together these used 8.7 vCPU-minutes."]}}